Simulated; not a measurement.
{"formula": "MgTa2S4", "space_group": "Imm2", "property": "lattice thermal conductivity", "of": {"temperature_K": 300}, "method": {"name": "the phonons' Boltzmann equation with three-phonon, four-phonon and isotope scattering, and wave-like tunnelling between branches, on forces from r²SCAN", "program": "The DFT code, phono3py 4.13 and FourPhonon 1.3, with our own scripts for the force constants", "known_error": "In our test of r²SCAN near 300 K on 44 crystals that are bonded in three dimensions, it lay typically 13% above single crystals' measured values and 50% above polycrystals', and one in ten was off by a factor of 2."}, "notes": ["The conductivity is a mean over directions, for the perfect lattice as it is at 0 K, whether or not that survives to this temperature.", "The force constants were fitted to the forces in 206 randomly displaced supercells, with Born charges found by perturbation theory with r²SCAN.", "The strongest bonds set the cubic forces' share, which says little of a loosely held atom.", "The carriers' medians are weighted by the heat that each mode carries, and that of the free path needn't be the product of the other two. These medians follow whichever modes still carry the heat, so more scattering can raise them.", "The carriers' speed along a direction is only its part that way, and the figures that name no direction are of the mean.", "Branches are counted from the lowest at each wavevector.", "The phonons' mesh has 1,530 wavevectors, and a listed mode's share of the heat is that of all its equivalent wavevectors together. The modes nearest Γ also stand for the longer waves that the mesh misses, so their shares, and those of the lowest frequencies, depend on the mesh.", "Tunnelling between branches is in the conductivity, and is left out of the shares of the heat and of the medians.", "The grains' walls are taken to scatter every phonon. The values by axis within one grain include tunnelling.", "The crystal is taken as perfectly ordered, and any mixing of its elements on one kind of site, as in a solid solution, would usually lower the conductivity, and greatly if their masses differ widely.", "An element's sites are numbered in the order in which the structure lists them.", "Wavevectors q are in the reciprocal axes of the conventional cell. After ≡ comes the shortest equivalent one.", "The values leave out spin–orbit coupling.", "The remaining notes are on the crystal's structure and ground state.", "The crystal lies 50 meV per atom above another structure of this formula, one from our own calculations in space group Pnnm."], "caution": "Some of these results are doubtful; see the notes after them.", "values": {"conductivity_W_per_m_K": 15, "conductivity_by_axis_W_per_m_K": {"a": 21, "b": 5.9, "c": 19}, "isotopically_pure_conductivity_W_per_m_K": 15, "conductivity_in_100_nm_grains_W_per_m_K": 8.4, "conductivity_by_axis_within_one_100_nm_grain_W_per_m_K": {"a": 12, "b": 2.9, "c": 10}, "frequency_below_which_heat_is_carried_in_100_nm_grains_cm-1": {"50%": 91, "90%": 133}, "percent_of_heat_by_the_lowest_three_branches_in_100_nm_grains": 76, "lattice_thermal_diffusivity_mm2_per_s": 7.8, "isochoric_heat_capacity_MJ_per_m3_K": 1.98, "heat_carriers": {"median_free_path_nm": 68, "median_speed_km_per_s": 3.1, "median_lifetime_ps": 23, "percent_of_heat_capacity_that_carries_half_the_heat": 2.0}, "heat_carriers_along_the_best_direction": {"median_speed_km_per_s": 2.6, "median_lifetime_ps": 21, "percent_of_heat_capacity_that_carries_half_the_heat": 1.4}, "heat_carriers_along_the_worst_direction": {"median_speed_km_per_s": 3.3, "median_lifetime_ps": 31, "percent_of_heat_capacity_that_carries_half_the_heat": 0.14}, "frequency_below_which_heat_is_carried_cm-1": {"50%": 76, "90%": 124}, "percent_of_heat_by_frequency_cm-1": {"0 to 40": 20, "40 to 60": 14, "60 to 80": 21, "80 to 100": 17, "100 to 120": 15, "120 to 140": 10, "over 140": 4}, "percent_of_heat_by_branch": {"1": 17, "2": 33, "3": 34, "4": 6, "5": 5, "6": 2, "7 to 21": 3}, "modes_that_carry_the_most_heat": [{"branch": 3, "at": "q = (0, 0, 1/9)", "equivalent_wavevectors": 2, "frequency_cm-1": 36, "speed_km_per_s": 5.5, "lifetime_ps": 110, "percent_of_heat": 2.1}, {"branch": 3, "at": "q = (1/17, 0, 1/9)", "equivalent_wavevectors": 4, "frequency_cm-1": 48, "speed_km_per_s": 5.3, "lifetime_ps": 71, "percent_of_heat": 1.9}, {"branch": 3, "at": "q = (0, 1/5, 0)", "equivalent_wavevectors": 2, "frequency_cm-1": 26, "speed_km_per_s": 5.0, "lifetime_ps": 170, "percent_of_heat": 1.9}, {"branch": 3, "at": "q = (1/17, 0, 0)", "equivalent_wavevectors": 2, "frequency_cm-1": 33, "speed_km_per_s": 5.5, "lifetime_ps": 110, "percent_of_heat": 1.9}, {"branch": 2, "at": "q = (0, 1/5, 1/9)", "equivalent_wavevectors": 4, "frequency_cm-1": 26, "speed_km_per_s": 3.8, "lifetime_ps": 110, "percent_of_heat": 1.5}, {"branch": 3, "at": "q = (1/17, 1/5, 1/9)", "equivalent_wavevectors": 8, "frequency_cm-1": 49, "speed_km_per_s": 5.2, "lifetime_ps": 28, "percent_of_heat": 1.3}, {"branch": 2, "at": "q = (0, 0, 1/9)", "equivalent_wavevectors": 2, "frequency_cm-1": 22, "speed_km_per_s": 3.4, "lifetime_ps": 170, "percent_of_heat": 1.2}, {"branch": 2, "at": "q = (1/17, 1/5, 0)", "equivalent_wavevectors": 4, "frequency_cm-1": 24, "speed_km_per_s": 4.1, "lifetime_ps": 84, "percent_of_heat": 1.2}], "heat_capacity_weighted_anharmonic_linewidth_percent_of_frequency": 1.2, "cubic_forces_at_classical_thermal_displacements_percent_of_harmonic": 14, "four_phonon_percent_of_heat_carrying_phonons_scattering": 6, "tunnelling_percent_of_conductivity": 1}, "structure": {"cell": {"a": 3.345, "b": 13.377, "c": 5.734}, "sites": [["Mg", "2a", 0, 0, 0], ["Ta", "4d", 0, 0.2522, 0.0098], ["S", "4d", 0, 0.1326, 0.677], ["S", "4d", 0, 0.3687, 0.674]], "relaxed_in": "r²SCAN", "starting_structure": "a calculated one, made by putting other elements into a structure from the Materials Project or the Crystallography Open Database and relaxing it with the learned potential PET-OMat"}, "ground_state": {"method": "r²SCAN", "program": "dft", "energy_above_hull_meV_per_atom": 50, "magnetic_order": "none"}, "notes_on_the_results": {"notes": ["The conductivity would be 7% higher without four-phonon scattering, and 5% lower in the relaxation-time approximation.", "Our own correction for the longest sound waves, which phono3py's mesh samples poorly, gives 8% of the conductivity.", "By the fitted force constants, the lowest optical mode at Γ is 120 cm⁻¹, moving the atoms mostly along a, with 80% of its kinetic energy on Ta and 20% on S (12% on S1); and the lowest mode of the waves that double the cell, at the zone-boundary point q = (0, 0, 1) ≡ (0, 1, 0), is 10 cm⁻¹, moving the atoms mostly along a, with 75% of its kinetic energy on Ta and 25% on S (14% on S1 and 12% on S2). Under 40 cm⁻¹ the fit can be off by tens of cm⁻¹, and can hide a weak instability. A mode can be low because its atoms are heavy, so these shares needn't show which atom is held most loosely.", "In its harmonic spectrum, by frozen waves, a mode at Γ or on the zone's boundary is too soft, beside the calculation's noise, to be sure of its frequency or that it's real.", "The remaining notes are on the crystal's structure and ground state.", "In r²SCAN, a gap as narrow as this crystal's is often half the real one, or less."]}, "run_times": {"this_property": ["Drawing of randomly displaced supercells: 2 s on 4 vCPUs (AMD EPYC).", "r²SCAN single point, 210 runs: from 7 s (21 atoms, 48 k-points) to 32 s (35 atoms, 45 k-points) on 16 vCPUs, summing to 53 min.", "r²SCAN DFPT permittivity and Born charges with their ground state (7 atoms, 432 k-points, further k-points of its own for the field's response): 25 s on 16 vCPUs (AMD EPYC).", "phono3py and FourPhonon, phonon Boltzmann transport with three-phonon scattering and randomly sampled four-phonon processes, after a fit of force constants to given forces (7 atoms, 1,530 three-phonon q-points): 3.9 min on 16 vCPUs (AMD EPYC).", "Together these used 15 vCPU-hours."]}}